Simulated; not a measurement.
{"property": "core-level binding energies and their shifts (XPS)", "surface": "bare GaN(10-10)", "species": "SiH3(NiPr2) ((diisopropylamino)silane), after a reaction on the surface. It is split into C6H16NSi (bonded to the surface's Ga and N) and H (bonded to the surface's Ga). Within the adsorbate 1 Si–H bond opened.", "structure_from": "r²SCAN+rVV10 in our DFT code relaxed it, after a search with a learned potential. That search was for the whole adsorbate and met this product on the way, so other products may lie lower, and the barrier to it wasn't calculated. In that functional it lies at -3.29 eV from the clean slab and the free adsorbate.", "series": ["Core levels of the products of the adsorption of SiH3(NiPr2) on the bare nonpolar faces of hexagonal semiconductors, changing the compound"], "slab": "The slab was cut from the bulk crystal, with 4 bilayers and a bare, relaxed back. The lowest 2 are held. Here its cell has 48 Ga, 49 N, Si, 17 H and 6 C in all, on 0.99 nm², which makes 1.01 of the added species per nm².", "definition": "A binding energy is the energy that takes one electron out of that atom's core shell, with the other electrons relaxed and the nuclei held, as in the main line of an X-ray photoelectron spectrum (XPS). It counts from the clean face's vacuum level, with the substrate's own lines held where they are on the clean face, as spectra are aligned in practice. A measured spectrum counts from the sample's Fermi level, and so lies several eV lower, so it's the distances between the lines here, the substrate's included, that compare with one. A shift is this line less the other, so that a positive one is a higher binding energy. Its initial-state part is the change in the depth of the shell's Kohn–Sham level without a hole, and its final-state part is the rest, which is negative where the hole is better screened. Satellites, multiplets and vibrations are left out.", "method": "Plane-wave PAW DFT in VASP 6.6.1, in r²SCAN, HSE06 and PBEsol, all on that one structure, with a cutoff of 450 eV, real-space projectors, Gaussian smearing of 0.05 eV, the Γ point, and the Coulomb kernel cut off across the vacuum. The PAW files are Ga_d, N_GW, Si_GW, H and C. Each energy is the difference of two self-consistent total energies, with and without the hole (ΔSCF). The hole is spherical and has no spin, and the rest of the core is frozen. The runs have no spin. The electron leaves the slab. Our own classical correction turns the thin slab, with a hole in every cell, into a thick solid with one hole. It treats the hole as a charge in a layered dielectric (after Komsa and Pasquarello, Phys. Rev. Lett. 110, 095505, 2013), whose permittivity is the slab's own answer to a field in r²SCAN. With a hole the bands' fillings are held, with few or no empty bands, so VASP's warnings of too few bands and of their order are expected. The energy is minimised until a step gains under 3 meV, or for at most 16 steps (twice, if those still gain over 30), in PBEsol from the ground state's orbitals, and then in each other functional from the last one's. That aims at the state which grows out of the ground state, though where the hole pulls an empty level down, electrons can drift into it. Charges are Bader's, from critic2, and count the hole's own. They're only a rough guide to a shift, since a hole makes its atom's basin swell, and the border between two atoms of one element moves easily. So a species' gain of Bader electrons overstates what the hole draws from the slab, most of all where its atom is bonded to the surface. A bond here is a distance within about 0.4 Å of the sum of two covalent radii. For H that is 0.3 Å, so a line's fragment may be named without an H that bridges to the surface.", "scale": "The calculation gives only differences, so each functional is made to match one measured line of each element, which no shift depends on: Si 2p3/2 at 107.1 eV in SiH4 gas (our estimate from the 107.3 eV that Ozaki et al., 2016 give for Si 2p, which we take for the doublet's centre); N 1s at 405.52 eV in NH3 gas (as given by Jana and Herbert, 2023); C 1s at 290.84 eV in CH4 gas (as given by Wang and Chong, 2025); Ga 2p3/2 at 1116.4 eV from the Fermi level in gallium (as given by the X-Ray Data Booklet), with HSE06 made to match r²SCAN on GaMe3 gas instead. ", "known_errors": "Our lab check was on OH, water and small molecules on oxides, half of them on TiO₂. r²SCAN missed 14 measured shifts between two lines of one element in one sample by 0.30 eV on average, or 11% of their mean size (HSE06 by 0.31 eV and PBEsol by 0.29 eV), and by 1.1 at most, and had the right sign in 14 of the 14 of 0.2 eV or more. It missed 4 distances between lines of unlike elements by 0.34 eV on average, or 0.16% (HSE06 by 0.26 eV and PBEsol by 0.53 eV), and by 0.5 at most. That met our own marks. It had no case like this one, with such a species on this sort of substrate, so these values' errors may be larger. The scale of Ga is set in a metallic crystal, and carries over to other materials less well. On such scales r²SCAN's binding energies of gases were off from measurements by -0.1 to +0.1 eV for Sn, -1.2 to -0.3 eV for Ti, -1.1 to -0.3 eV for Cr, +0.3 to +0.4 eV for Fe and +0.2 to +0.9 eV for Co (at most 0.3%), and no other element was tested. A distance between such a line and another element's has that error too, and shifts between like compounds should be surer. On the molecules by which we chose the PAW files, r²SCAN's shifts differed on average from those of all-electron PySCF, whose whole core relaxes, by 0.18 eV for Si (7%; 6 molecules; 0.11 eV in the final-state part alone), 0.04 eV for N (1%; 8 molecules; 0.02 eV in the final-state part alone), 0.05 eV for C (1%; 10 molecules; 0.03 eV in the final-state part alone) and 0.04 eV for Ga (2%; 4 molecules; 0.29 eV in the final-state part alone). In tests on a few insulators and semiconductors, a line moved by 0.03 eV on average and 0.16 at most with the holes twice as far apart, at the same coverage (21 holes, in PBEsol); by 0.03 eV on average and 0.10 at most with a thicker slab (9 holes, in PBEsol); by 0.01 eV on average and 0.08 at most with a finer k-mesh (15 holes, in PBEsol); by 0.03 eV on average and 0.13 at most with a cutoff of 600 eV and exact projectors (9 holes, in r²SCAN). Between our thin slabs of one compound, the distance of the substrate's own lines from each other varies by up to about 0.4 eV (0.7 in SrTiO₃). No shift of a surface species from a free molecule was checked against measurements, and such a one also has the error of the face's vacuum level. The lines are for this coverage, and include the field of the species in the other cells. In three PBEsol tests outside metals, a quarter of the coverage moved a line by 0.14 to 0.37 eV, or 14 to 27% of the species' change to the vacuum level. A line also depends on its structure: bonds 0.02 Å shorter moved one molecule's Hf 4f by 0.22 eV.", "substrate": {"about": "Its own lines are of a hole on one atom near the clean slab's middle, which is only 5 Å under its outermost atoms, moved by their initial-state shifts to the mean of that element's atoms there.", "binding_energy_eV": {"Ga 2p3/2": {"r²SCAN": 1121.56, "HSE06": 1121.52, "PBEsol": 1121.49}, "N 1s": {"r²SCAN": 401.79, "HSE06": 401.79, "PBEsol": 402.08}}, "electronic_permittivity_in_the_slab's_middle_in_r²SCAN": 5.9, "change_of_the_vacuum_level_from_the_clean_face's_in_r²SCAN_eV": -1.16}, "lines": [{"line": "Si 2p3/2", "atom": "Si1", "which_is": "Si in C6H16NSi, bonded to 2 H and N, and to N of the surface", "atoms_like_it_with_itself": 1, "bond_lengths_ang": {"H": [1.47, 1.47], "N": [1.84], "surface N": [1.73]}, "height_over_the_clean_face's_outermost_heavy_atom_ang": 1.7, "binding_energy_eV": {"r²SCAN": 106.3, "HSE06": 106.3, "PBEsol": 106.25}, "shifts": [{"from": "free SiH3(NiPr2)'s Si bonded to 3 H and N", "eV": {"r²SCAN": -0.12, "HSE06": -0.14, "PBEsol": -0.14}, "initial-state_part_in_r²SCAN_eV": 1.48, "final-state_part_in_r²SCAN_eV": -1.6}], "in_r²SCAN": {"bader_charge_without_and_with_the_hole_e": [2.81, 2.27], "species'_gain_of_bader_electrons_with_the_hole": 0.44, "correction_for_the_hole's_images_already_included_eV": 3.54}}, {"line": "N 1s", "atom": "N2", "which_is": "N in C6H16NSi, bonded to 2 C and Si, and to Ga of the surface", "atoms_like_it_with_itself": 1, "bond_lengths_ang": {"C": [1.52, 1.53], "Si": [1.84], "surface Ga": [2.28]}, "height_over_the_clean_face's_outermost_heavy_atom_ang": 2.1, "binding_energy_eV": {"r²SCAN": 404.39, "HSE06": 404.46, "PBEsol": 404.53}, "shifts": [{"from": "the substrate's own line", "eV": {"r²SCAN": 2.6, "HSE06": 2.67, "PBEsol": 2.45}, "initial-state_part_in_r²SCAN_eV": 1.9, "final-state_part_in_r²SCAN_eV": 0.7}, {"from": "free SiH3(NiPr2)'s N bonded to 2 C and Si", "eV": {"r²SCAN": 0.76, "HSE06": 0.79, "PBEsol": 0.72}, "initial-state_part_in_r²SCAN_eV": 2.59, "final-state_part_in_r²SCAN_eV": -1.83}], "in_r²SCAN": {"bader_charge_without_and_with_the_hole_e": [-1.42, -1.28], "species'_gain_of_bader_electrons_with_the_hole": 0.26, "correction_for_the_hole's_images_already_included_eV": 3.63}}, {"line": "C 1s", "atom": "C3", "which_is": "C in C6H16NSi, bonded to H, 2 C and N", "atoms_like_it_with_itself": 2, "bond_lengths_ang": {"H": [1.09], "C": [1.52, 1.54], "N": [1.52]}, "height_over_the_clean_face's_outermost_heavy_atom_ang": 3.1, "binding_energy_eV": {"r²SCAN": 291.44, "HSE06": 291.47, "PBEsol": 291.46}, "shifts": [{"from": "free SiH3(NiPr2)'s C bonded to H, N and 2 C", "eV": {"r²SCAN": 0.08, "HSE06": 0.06, "PBEsol": 0.03}, "initial-state_part_in_r²SCAN_eV": 1.41, "final-state_part_in_r²SCAN_eV": -1.33}], "in_r²SCAN": {"bader_charge_without_and_with_the_hole_e": [0.33, -0.75], "species'_gain_of_bader_electrons_with_the_hole": 0.18, "range_of_the_like_atoms'_initial-state_shifts_from_this_one_eV": [0.0, 0.13], "correction_for_the_hole's_images_already_included_eV": 3.78}}, {"line": "C 1s", "atom": "C4", "which_is": "C in C6H16NSi, bonded to 3 H and C", "atoms_like_it_with_itself": 1, "bond_lengths_ang": {"H": [1.09, 1.09, 1.09], "C": [1.53]}, "height_over_the_clean_face's_outermost_heavy_atom_ang": 2.7, "binding_energy_eV": {"r²SCAN": 289.77, "HSE06": 289.75, "PBEsol": 289.76}, "shifts": [{"from": "free SiH3(NiPr2)'s C bonded to 3 H and C", "eV": {"r²SCAN": -0.53, "HSE06": -0.57, "PBEsol": -0.57}, "initial-state_part_in_r²SCAN_eV": 0.81, "final-state_part_in_r²SCAN_eV": -1.34}], "in_r²SCAN": {"bader_charge_without_and_with_the_hole_e": [-0.02, -1.12], "species'_gain_of_bader_electrons_with_the_hole": 0.15, "correction_for_the_hole's_images_already_included_eV": 3.72}}, {"line": "C 1s", "atom": "C5", "which_is": "C in C6H16NSi, bonded to 3 H and C", "atoms_like_it_with_itself": 3, "bond_lengths_ang": {"H": [1.09, 1.09, 1.09], "C": [1.54]}, "height_over_the_clean_face's_outermost_heavy_atom_ang": 4.3, "binding_energy_eV": {"r²SCAN": 290.49, "HSE06": 290.48, "PBEsol": 290.48}, "shifts": [{"from": "free SiH3(NiPr2)'s C bonded to 3 H and C", "eV": {"r²SCAN": 0.19, "HSE06": 0.16, "PBEsol": 0.14}, "initial-state_part_in_r²SCAN_eV": 1.29, "final-state_part_in_r²SCAN_eV": -1.1}], "in_r²SCAN": {"bader_charge_without_and_with_the_hole_e": [-0.01, -1.1], "species'_gain_of_bader_electrons_with_the_hole": 0.18, "range_of_the_like_atoms'_initial-state_shifts_from_this_one_eV": [-0.07, 0.02], "correction_for_the_hole's_images_already_included_eV": 4.02}}, {"line": "Ga 2p3/2", "atom": "Ga6", "which_is": "surface Ga bonded to 3 N, and to N of the species", "atoms_like_it_with_itself": 1, "bond_lengths_ang": {"N": [1.85, 1.95, 1.95], "species N": [2.28]}, "height_over_the_clean_face's_outermost_heavy_atom_ang": 0.0, "binding_energy_eV": {"r²SCAN": 1121.99, "HSE06": 1122.0, "PBEsol": 1121.88}, "shifts": [{"from": "the substrate's own line", "eV": {"r²SCAN": 0.43, "HSE06": 0.49, "PBEsol": 0.39}, "initial-state_part_in_r²SCAN_eV": 0.38, "final-state_part_in_r²SCAN_eV": 0.05}], "in_r²SCAN": {"bader_charge_without_and_with_the_hole_e": [1.58, 1.86], "correction_for_the_hole's_images_already_included_eV": 3.32}}, {"line": "N 1s", "atom": "N7", "which_is": "surface N bonded to 3 Ga, and to Si of the species", "atoms_like_it_with_itself": 1, "bond_lengths_ang": {"Ga": [1.96, 1.97, 2.05], "species Si": [1.73]}, "height_over_the_clean_face's_outermost_heavy_atom_ang": 0.1, "binding_energy_eV": {"r²SCAN": 402.36, "HSE06": 402.37, "PBEsol": 402.57}, "shifts": [{"from": "the substrate's own line", "eV": {"r²SCAN": 0.57, "HSE06": 0.58, "PBEsol": 0.49}, "initial-state_part_in_r²SCAN_eV": 0.2, "final-state_part_in_r²SCAN_eV": 0.37}], "in_r²SCAN": {"bader_charge_without_and_with_the_hole_e": [-1.89, -1.51], "correction_for_the_hole's_images_already_included_eV": 3.34}}, {"line": "Ga 2p3/2", "atom": "Ga8", "which_is": "surface Ga bonded to H and 3 N", "atoms_like_it_with_itself": 1, "bond_lengths_ang": {"H": [1.56], "N": [1.94, 1.95, 2.05]}, "height_over_the_clean_face's_outermost_heavy_atom_ang": 0.1, "binding_energy_eV": {"r²SCAN": 1122.04, "HSE06": 1121.99, "PBEsol": 1121.93}, "shifts": [{"from": "the substrate's own line", "eV": {"r²SCAN": 0.48, "HSE06": 0.47, "PBEsol": 0.44}, "initial-state_part_in_r²SCAN_eV": 0.36, "final-state_part_in_r²SCAN_eV": 0.12}], "in_r²SCAN": {"bader_charge_without_and_with_the_hole_e": [1.46, 1.77], "correction_for_the_hole's_images_already_included_eV": 3.3}}], "agreement_of_the_functionals": {"shifts_whose_sign_they_agree_on": 8, "shifts_whose_sign_they_disagree_on": 0, "other_shifts_within_0.1_eV_of_zero_in_one_or_more": 1, "their_mean_span": "0.08 eV, or 12% of the shifts' mean size"}, "clean_face's_top_atoms'_binding_energies_in_r²SCAN_eV": ["N bonded to 3 Ga, 0.0 Å deep: 400.98", "Ga bonded to 3 N, 0.3 Å deep: 1122.21", "Ga bonded to 4 N, 0.8 Å deep: 1121.22", "N bonded to 4 Ga, 0.9 Å deep: 402.21"], "structure": {"about": "In Å, with z along the outward normal. The atoms with lines are numbered, and the rest of the species and the slab's nearest atoms follow.", "cell_ang": [[10.845, 0.0, 0.0], [-4.937, 9.095, 0.0], [0.0, 0.0, 25.0]], "atoms": ["Si1 0.00 0.00 0.00", "N2 -1.05 1.47 0.33", "C3 -0.42 2.39 1.36", "C4 -3.34 2.38 0.97", "C5 0.16 1.68 2.60", "Ga6 -1.35 2.46 -1.70", "N7 0.20 -0.40 -1.67", "Ga8 1.19 -2.19 -1.60", "H 1.31 0.35 0.57", "H -0.61 -1.12 0.73", "C -2.49 1.12 0.75", "C -2.68 0.22 1.97", "C 0.64 3.29 0.75", "H -3.21 2.76 1.98", "H -3.12 3.18 0.26", "H -4.39 2.12 0.85", "H -2.87 0.54 -0.10", "H -2.46 0.75 2.90", "H -2.11 -0.70 1.93", "H -3.74 -0.05 2.00", "H -1.23 3.04 1.68", "H 1.20 1.41 2.45", "H -0.38 0.78 2.88", "H 0.12 2.37 3.44", "H 0.19 4.02 0.08", "H 1.13 3.86 1.55", "H 1.42 2.70 0.25", "H 1.41 -2.51 -0.09", "N -2.22 4.09 -1.71", "N 2.84 -1.96 -2.61", "N 0.39 2.57 -2.59", "N 0.10 -3.45 -2.60", "N -2.37 1.07 -2.61", "Ga -1.51 -0.66 -2.60", "Ga 1.36 0.90 -2.59", "Ga -4.18 1.04 -2.02", "Ga 1.40 4.06 -2.01", "N 0.55 5.64 -1.74", "N -5.03 2.61 -1.75", "N 3.02 1.07 -1.72", "Ga -3.91 3.92 -2.52", "N -2.55 -1.95 -1.71", "Ga -1.15 5.41 -2.52", "Ga 0.06 3.17 -4.47", "Ga -2.70 1.68 -4.48", "N -1.15 -1.19 -4.45", "Ga 3.87 -0.51 -2.00", "N 1.61 0.32 -4.45", "Ga -1.68 -3.52 -1.99", "Ga 2.54 -1.40 -4.47", "Ga -0.21 -2.89 -4.47"]}, "run_times": ["the ground state of a slab in VASP, in PBEsol and then r²SCAN and then HSE06, with its answer to a field (121 atoms): 1,700 s on 16 vCPUs (AMD EPYC).", "a core hole of a slab in VASP, in PBEsol and then r²SCAN and then HSE06, 8 runs (121 atoms): 985 to 1,763 s each on 16 vCPUs (AMD EPYC, Intel Xeon)."]}